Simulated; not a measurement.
{"step": "Nb(CH3)Cl* → Nb(CH3)* + Cl*", "face": "NbSi₂(10-12)", "about": "Part of a network of reactions for the thermal atomic layer deposition of NbSi2 on itself. The slab was cut from the crystal at rev-vdW-DF2's lattice (a = 4.810, c = 6.607 Å), and is 7.6 Å thick, with its lowest 52% of atoms held and Si outermost. In rev-vdW-DF2 it had the lowest surface energy, by only 1 to 3%, of 24 endings of 6 low-index faces that aren't polar, each in its smallest cell, at chemical potentials midway between those of the film's equilibria with its two neighbouring solids. In rev-vdW-DF2's tests of this slab with Cl, CO and an adatom, a finer k-mesh than the energies' moved an energy of adsorption by up to 0.006 eV (0.5%), a wider cell (where the site was the same) by 0.01 eV (1.0%), and more held layers by 0.03 eV (2.5%), where the percentages are of those energies' mean size.", "method": "Plane-wave PAW DFT in our DFT code. rev-vdW-DF2 made the structures and vibrations, from starts that learned potentials proposed, and r²SCAN+rVV10, optB88-vdW and RPBE are single points on those structures. optB88-vdW is close kin to rev-vdW-DF2, so their agreement shows little, and RPBE has no dispersion, so it binds large fragments too weakly. A star marks what is adsorbed. Each fragment is alone in its cell on a clean face, where a film that grows is crowded and rough. Energies are electronic, with no zero-point energy unless they say so. The slab is Nb27Si60, with its lowest 45 atoms held, in a cell of 1.53 nm² by 25 Å, with a dipole correction. Its k-mesh is 2×2 shifted for structures and 3×3 shifted for energies, which are extrapolated from a Gaussian smearing of 0.2 eV. Each energy had a search for lower electronic states. rev-vdW-DF2's also tested for a magnet, and the other methods have spin only where it found one. Wavenumbers are with the slab held still, so by the reduced mass the stretch of a bond to one of its atoms is too low, by up to about half where that atom is much the lighter. Reactants and products are each at their lowest found, and apart, from runs that aren't among those timed here. Atoms count as bonded within 1.22 times the sum of their covalent radii plus 0.1 Å, and hollows of different stacking aren't told apart.", "search": "The learned potential PET-MAD began 18 scans and 40 guesses with the bonds half made, and refined the lowest, which it also tried at 24 other places. Another learned potential climbed from 32 copies of the lowest tops. DFT tried 4 of the lowest paths, and a lower one may exist. Moves between sites and conformers are taken to be faster than the step. One calculator jumped between all these structures, which is the likely cause of any warning on its trajectory's energy.", "known_errors": ["Against 15 barriers of small molecules on Ru, Rh, Ir and NiAl, derived from measurements (three are those of functionals that match molecular beams, one of them RPBE), the mean absolute error was 0.41 eV (46% of the mean size) in rev-vdW-DF2, 0.50 (55%) in r²SCAN+rVV10, 0.35 (39%) in optB88-vdW and 0.16 (18%) in RPBE. On average rev-vdW-DF2 put the 7 from the gas 0.56 eV (77%) too low, the 5 splittings on the surface 0.29 eV (31%) too low and the 3 recombinations 0.28 eV (22%) too high. In rev-vdW-DF2, 29 differences between them of over 0.2 eV (0.87 on average) were 58% off, and 86% had the right sign. So rev-vdW-DF2 missed our pass mark (0.2 eV and 25%, with differences under 50% off and 85% right in sign). RPBE met it. Trends between faces are barely tested. No measured case had a halogen, a precursor or a large ligand, or was on Mo or a silicide.", "In all 26 whole reactions that were checked against tabulated enthalpies (of metal halides, carbonyls and RuO₄), all four methods put the way from the gaseous precursor to the film too far uphill, by a mean 1.6 to 1.9 eV a molecule (47% to 57% of the mean size). Their spread doesn't show this error, and how it's shared among the steps is unknown.", "A random 162 steps were searched again on PET-MAD alone, about three times as hard and from another seed. In rev-vdW-DF2 its top was over 0.1 eV lower (about 14% of a typical barrier) in 24, and that much higher in 11. Only 10 of the lower ones were converged saddles that lead to the products, and those were at most 0.5 eV lower.", "As a test of the program alone, VASP made r²SCAN+rVV10 single points on the same structures for 1099 steps of smaller fragments without spin. Its barriers differed from our DFT code's by a mean 0.004 eV (0.6% of their mean size), and by at most 0.03."], "outcome": "The top is a saddle that was converged on DFT's forces, with a negative curvature along its mode. DFT relaxations from its two sides gave the structures before and after it. Those could stop at 0.05 eV/Å, so either may be a shelf and no true minimum.", "top_above_the_reactants_eV": {"rev-vdW-DF2": 0.77, "r²SCAN+rVV10": 0.88, "optB88-vdW": 0.72, "RPBE": 0.69, "range": "0.19 eV, 25% of their mean size (0.16 eV without RPBE)"}, "reaction_energy_eV": {"rev-vdW-DF2": 0.3, "r²SCAN+rVV10": 0.27, "optB88-vdW": 0.31, "RPBE": 0.23, "range": "0.08 eV, 29% of their mean size (0.04 eV without RPBE)", "signs": "agree"}, "rates": {"about": "By transition-state theory, at kT/h over the highest in free energy of the top and the two sides, with no tunnelling, diffusion or count of equivalent paths. Where two fragments meet, a constant is per site, and is to be multiplied by both coverages. The adsorbate's atoms vibrate harmonically on a rigid slab, with imaginary modes and those under 50 cm⁻¹ raised to that, which understates the entropy of what is loosely bound.", "°C": [200, 300, 400], "forward": {"rev-vdW-DF2_zero_point_change_to_the_top_eV": -0.06, "rev-vdW-DF2_prefactor_over_the_top_at_300_°C_per_s": "3.0e+13", "log10_rate_constant_per_s": {"rev-vdW-DF2": [5.8, 7.3, 8.2], "r²SCAN+rVV10": [4.6, 6.2, 7.4], "optB88-vdW": [6.3, 7.6, 8.6], "RPBE": [6.7, 7.9, 8.8], "range": [2.1, 1.7, 1.4], "range_without_RPBE": [1.7, 1.4, 1.2]}}, "backward": {"rev-vdW-DF2_zero_point_change_to_the_top_eV": -0.01, "rev-vdW-DF2_prefactor_over_the_top_at_300_°C_per_s": "5.1e+12", "log10_rate_constant_per_s": {"rev-vdW-DF2": [7.9, 8.8, 9.4], "r²SCAN+rVV10": [6.3, 7.4, 8.2], "optB88-vdW": [8.5, 9.2, 9.8], "RPBE": [7.9, 8.8, 9.4], "range": [2.2, 1.8, 1.6], "range_without_RPBE": [2.2, 1.8, 1.6]}}}, "in_rev-vdW-DF2": {"apart": {"Nb(CH3)Cl*": "Nb to 2 Nb and 4 Si; C to 1 Nb; H to 1 Nb", "Nb(CH3)*": "Nb to 2 Nb and 5 Si", "Cl*": "Cl to 1 Nb and 1 Si"}, "along_the_path": {"before": {"eV_against_the_top_on_the_structures_mesh": -0.35, "parting_Nb1–Cl6_Å": 2.55, "bonded": "Nb to 2 Nb and 5 Si; Cl to 1 Nb"}, "top": {"eV_against_the_top_on_the_structures_mesh": 0.0, "parting_Nb1–Cl6_Å": 3.46, "bonded": "Nb to 2 Nb and 5 Si; Cl to 1 Nb and 1 Si"}, "after": {"eV_against_the_top_on_the_structures_mesh": -0.04, "parting_Nb1–Cl6_Å": 3.88, "bonded": "Nb to 2 Nb and 5 Si; Cl to 1 Nb and 1 Si"}}, "at_the_top": {"bonds_to_the_slab_Å": {"Nb1–Si(s)": [2.57, 2.61, 2.63, 2.71, 2.8], "Nb1–Nb(s)": [3.16, 3.31], "Cl6–Nb(s)": [2.53], "Cl6–Si(s)": [2.71]}, "own_bonds_Å": {"Nb1–C2": 2.17, "C2–H3": 1.11, "C2–H4": 1.1, "C2–H5": 1.1}, "bader_charge_e": 0.09, "bader_charges_e": {"Nb1": 1.13, "C2": -0.47, "H3": 0.0, "H4": 0.02, "H5": 0.02, "Cl6": -0.62}, "work_function_eV": {"clean": 4.98, "with_it": 4.96}, "d_band_centre_of_the_bonded_atoms_when_clean_eV": 0.64, "largest_move_of_a_slab_atom_Å": 0.35, "wavenumbers_cm-1": "81i 56 65 79 115 141 171 192 229 346 398 494 1082 1342 1354 2877 2968 3006", "structure_Å": "Nb1 0.00 0.00 1.00; C2 0.52 -0.47 3.04; H3 -0.46 -0.68 3.52; H4 1.16 -1.36 3.17; H5 0.98 0.39 3.55; Cl6 0.90 3.24 1.83; Si(s) -0.27 0.13 -1.60; Nb(s) 0.52 2.68 -0.61; Nb(s) -2.69 -0.86 -0.72; Si(s) 1.57 -1.46 -0.66; Si(s) 2.29 0.80 -0.01; Si(s) -0.84 -2.49 0.01; Si(s) -1.90 1.47 0.10; Si(s) 1.42 5.22 0.06"}}, "run_times": ["a search for a fragment's poses with the learned potential PET-MAD (93 atoms): 590 s on 16 vCPUs (AMD EPYC).", "a search for a step's saddles with the learned potential PET-MAD (93 atoms): 758 s on 16 vCPUs (AMD EPYC).", "rev-vdW-DF2 search for a saddle and its ends in our DFT code, with the learned potential PET-MAD choosing the steps, 2 runs (93 atoms): 459 to 1,209 s each on 16 vCPUs (AMD EPYC, Intel Xeon).", "rev-vdW-DF2 relaxation of a slab in our DFT code (87 atoms): 33 s on 16 vCPUs (AMD EPYC).", "rev-vdW-DF2 single point on a slab in our DFT code, with a search for lower electronic states, 3 runs (87 to 93 atoms): 16 to 214 s each on 16 vCPUs (AMD EPYC).", "r²SCAN+rVV10 single point on a slab in our DFT code, with a search for lower electronic states, 2 runs (87 to 93 atoms): 89 to 120 s each on 16 vCPUs (AMD EPYC).", "optB88-vdW single point on a slab in our DFT code, with a search for lower electronic states, 2 runs (87 to 93 atoms): 48 to 54 s each on 16 vCPUs (AMD EPYC).", "RPBE single point on a slab in our DFT code, with a search for lower electronic states, 2 runs (87 to 93 atoms): 24 to 35 s each on 16 vCPUs (AMD EPYC).", "searches for saddles and their ends with a learned potential, and not DFT (93 atoms): 31 s on one shared H100.", "rev-vdW-DF2 force constants of an adsorbate by finite differences in our DFT code (93 atoms): 617 s on 16 vCPUs (AMD EPYC)."]}